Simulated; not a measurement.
{"formula": "K2B12F12·2H2O", "space_group": "P2_1/c", "property": "refractive index and optical absorption", "method": {"name": "r²SCAN by independent particles, moved to HSE06's gap, without excitons, local fields, phonons or spin–orbit coupling", "program": "dft", "known_error": "In our tests on 54 crystals with direct gaps over 1.2 eV, it missed the refractive index measured below the gap by 3% on average, while Abbe numbers were about a quarter too high, and absorption near the edge was often only half the measured."}, "notes": ["The onsets share the error of HSE06's gap. In our tests on 150 semiconductors to which it gave 1 to 4 eV, HSE06 missed the measured gap by 0.3 eV on average, and was up to about 1 eV too narrow in ionic ones.", "The remaining notes are on the crystal's structure and ground state.", "The gap in r²SCAN is typically 20 to 30% too narrow, by our tests."], "caution": "Some of these results are doubtful; see the notes after them.", "values": {"refractive_index_at_long_wavelengths": 1.56, "electronic_permittivity": 2.42, "refractive_index_at_589_nm": 1.57, "birefringence_at_long_wavelengths": 0.006, "birefringence_at_589_nm": 0.006, "abbe_number": 55, "onset_of_direct_absorption_at_1_per_μm_eV": 7.97, "onset_above_band_gap_eV": 3.97, "onset_of_direct_absorption_at_10_per_μm_eV": 8.23, "direct_absorption_at_589_nm_per_μm": 0, "efficiency_of_an_ideal_solar_cell_0.5_μm_thick_by_direct_absorption_percent": 0.0}, "structure": {"cell": {"a": 7.309, "b": 11.26, "c": 9.195, "beta": 103.33}, "sites": [["K", "4e", 0.1254, 0.157, 0.438], ["H", "4e", 0.1939, 0.6188, 0.8494], ["H", "4e", 0.295, 0.6051, 1.0123], ["B", "4e", 0.2932, 0.0564, 0.0214], ["B", "4e", 0.3009, 0.5599, 0.3902], ["B", "4e", 0.3667, 0.5889, 0.5882], ["B", "4e", 0.3799, 0.0861, 0.8586], ["B", "4e", 0.489, 0.0398, 0.1768], ["B", "4e", 0.4976, 0.1474, 0.0342], ["O", "4e", 0.1762, 0.5884, 0.9436], ["F", "4e", 0.1288, 0.1101, 0.0364], ["F", "4e", 0.1428, 0.6072, 0.2966], ["F", "4e", 0.2591, 0.6605, 0.6578], ["F", "4e", 0.2703, 0.1581, 0.7499], ["F", "4e", 0.4789, 0.0748, 0.3192], ["F", "4e", 0.4875, 0.232, 0.5587]], "relaxed_in": "r²SCAN", "starting_structure": "a measured one from the Crystallography Open Database"}, "ground_state": {"method": "r²SCAN", "program": "dft", "energy_above_hull_meV_per_atom": 214, "magnetic_order": "none"}, "notes_on_the_results": {"notes": ["Every transition is moved up by 0.94 eV, which makes the least direct gap 4.02 eV, as in HSE06. That is also its band gap, to within 0.02 eV.", "The transition across r²SCAN's least direct gap, at Γ, is forbidden or nearly so: its Kane energy 2|p|²/m is under 0.01 eV. No transition at that point up to 3.0 eV higher has a mean Kane energy of 1 eV.", "Direct absorption that is under 1 per μm, but can still matter in a thick piece, begins at the least direct gap of 4.02 eV.", "Some polarisation reaches 1 per μm at 6.27 eV, but from 6.37 to 7.67 eV none does, and only at 8.05 eV do they all. The first polarisation lies along b and the last along b, 0° apart. In between, the strongest absorption falls back to 0.23 per μm, at 6.90 eV.", "Up to 11 eV, the mean ε₂, smoothed by 0.1 eV, has a peak of 16 at 8.4 eV.", "A weaker band lies below the main absorption, and the onset at 1 per μm may be either's."]}, "run_times": {"this_property": ["HSE06 single point with band energies (64 atoms, 8 k-points, bands at 4 k-points): 43 s on 32 vCPUs (Intel Xeon).", "r²SCAN single point with independent-particle optics (64 atoms, 24 k-points, 322 bands, k·p interpolation between the k-points): 77 s on 16 vCPUs (Intel Xeon).", "r²SCAN single point with independent-particle optics (64 atoms, 24 k-points, 1 k-point for the optics, 94 empty bands): 59 s on 16 vCPUs (Intel Xeon).", "Together these used 59 vCPU-minutes."]}}